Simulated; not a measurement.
{"series": "on α-cristobalite SiO₂(101) with 4.9 single silanols per nm²: first BCl₃ binds at O–H and loses Cl as HCl; and in this step HY replaces the grafted group's Cl with Y, releasing HCl", "what_changes": "the molecule HY", "about": "These values are gathered from the members' own records, and the series may have further members that aren't given here. A pair of members is compared in the methods that have both. The methods disagree on it if two put it in opposite orders, each by more than any stated margin, and it's otherwise too close to tell if one is within that margin. Signs are counted likewise. A percentage is null where the mean size is within the margin. Agreement between methods doesn't show that they're right.", "quantities": [{"quantity": "the barrier from the lowest earlier minimum on the surface to the saddle, in eV", "methods_and_checks": ["Plane-wave PAW DFT on slabs in VASP 6.6.1, with no zero-point terms. A learned potential proposed the structures, r²SCAN+rVV10 converged them, and any other method is a single point on those. This sort of step missed our check against measurements. Against 4 measured apparent activation energies, of silanes with silica's OH and of water with Al–CH₃, with zero-point terms added, r²SCAN+rVV10 was off by 0.27 eV on average (31% of their mean size), and too low in 2. On the same structures the error was 0.26 eV (30%) in HSE06-D3(BJ), 0.28 eV (33%) in rev-vdW-DF2, 0.48 eV (56%) in RPBE. Of 5 differences over 0.3 eV between those cases, r²SCAN+rVV10 had the right sign in 3, and was off by 0.45 eV (55%) on average. One reference was measured in supercritical CO₂, and one is our slope through two measured rates. No barrier of a metal precursor, or on a nitride, was checked. As a rough test of energies, one molecule's ligand exchanges in r²SCAN+rVV10 released this share of a whole cycle's measured heat, which includes the film's condensation: 72% for Al₂O₃. These checks, and any counts of repeated searches, are from calculations in our DFT code, another code. On our DFT code's structures for 81 cases, VASP's barriers and energies differed from that code's by a mean 0.016 eV in r²SCAN+rVV10 (1.4% of their mean size), by 0.009 eV or less in HSE06-D3(BJ) and RPBE (under 1%), and by 0.031 eV in rev-vdW-DF2 (3%). In the 38 quickest of 64 cases that were repeated whole, r²SCAN+rVV10's values differed by a median 0.013 eV (1%). But three of those searches ended with another path or site, and had values up to fourfold, or 1.5 eV, apart. RPBE has no dispersion term, so can put a state that dispersion binds, as it does a large adsorbed molecule, far too high. The methods' agreement is therefore also counted without it. A value “on a cluster” is a hybrid's on the slab, corrected to the named method on a cluster that is cut from it, and so isn't independent of that hybrid's."], "members": [{"member": "H₂", "r²SCAN+rVV10": 1.59, "CCSD(T) on a cluster": 1.84, "HSE06-D3(BJ)": 1.57, "rev-vdW-DF2": 1.58, "RPBE": 1.48, "ωB97M-V on a cluster": 1.77}, {"member": "H₂O₂", "r²SCAN+rVV10": 0.31, "CCSD(T) on a cluster": 0.51, "HSE06-D3(BJ)": 0.38, "rev-vdW-DF2": 0.28, "RPBE": 0.32, "ωB97M-V on a cluster": 0.47}, {"member": "N₂H₄", "note": "Only a part of the step has a saddle."}], "agreement": {"margin": 0.03, "all methods but CCSD(T) on a cluster and RPBE and ωB97M-V on a cluster": {"on_each_member's_sign": {"agree": 2, "disagree": 0}, "on_each_pair's_order": {"agree": 1, "disagree": 0}}, "all methods": {"on_each_member's_sign": {"agree": 2, "disagree": 0}, "on_each_pair's_order": {"agree": 1, "disagree": 0}}, "HSE06-D3(BJ) against r²SCAN+rVV10": {"on_each_member's_sign": {"agree": 2, "disagree": 0}, "on_each_pair's_order": {"agree": 1, "disagree": 0}, "mean_difference": 0.025, "mean_absolute_difference_as_percent_of_the_mean_size": 4.7, "mean_absolute_difference_in_changes_between_members_as_percent_of_their_mean_size": 7.0}, "rev-vdW-DF2 against r²SCAN+rVV10": {"on_each_member's_sign": {"agree": 2, "disagree": 0}, "on_each_pair's_order": {"agree": 1, "disagree": 0}, "mean_difference": -0.02, "mean_absolute_difference_as_percent_of_the_mean_size": 2.1, "mean_absolute_difference_in_changes_between_members_as_percent_of_their_mean_size": 1.6}, "CCSD(T) on a cluster against r²SCAN+rVV10": {"on_each_member's_sign": {"agree": 2, "disagree": 0}, "on_each_pair's_order": {"agree": 1, "disagree": 0}, "mean_difference": 0.225, "mean_absolute_difference_as_percent_of_the_mean_size": 23.7, "mean_absolute_difference_in_changes_between_members_as_percent_of_their_mean_size": 3.9}, "RPBE against r²SCAN+rVV10": {"on_each_member's_sign": {"agree": 2, "disagree": 0}, "on_each_pair's_order": {"agree": 1, "disagree": 0}, "mean_difference": -0.05, "mean_absolute_difference_as_percent_of_the_mean_size": 6.3, "mean_absolute_difference_in_changes_between_members_as_percent_of_their_mean_size": 9.4}, "ωB97M-V on a cluster against r²SCAN+rVV10": {"on_each_member's_sign": {"agree": 2, "disagree": 0}, "on_each_pair's_order": {"agree": 1, "disagree": 0}, "mean_difference": 0.17, "mean_absolute_difference_as_percent_of_the_mean_size": 17.9, "mean_absolute_difference_in_changes_between_members_as_percent_of_their_mean_size": 1.6}}}, {"quantity": "the largest rise on the whole way from the reactants to the products, any desorption included, in eV", "methods_and_checks": ["Plane-wave PAW DFT on slabs in VASP 6.6.1, with no zero-point terms. A learned potential proposed the structures, r²SCAN+rVV10 converged them, and any other method is a single point on those. This sort of step missed our check against measurements. Against 4 measured apparent activation energies, of silanes with silica's OH and of water with Al–CH₃, with zero-point terms added, r²SCAN+rVV10 was off by 0.27 eV on average (31% of their mean size), and too low in 2. On the same structures the error was 0.26 eV (30%) in HSE06-D3(BJ), 0.28 eV (33%) in rev-vdW-DF2, 0.48 eV (56%) in RPBE. Of 5 differences over 0.3 eV between those cases, r²SCAN+rVV10 had the right sign in 3, and was off by 0.45 eV (55%) on average. One reference was measured in supercritical CO₂, and one is our slope through two measured rates. No barrier of a metal precursor, or on a nitride, was checked. As a rough test of energies, one molecule's ligand exchanges in r²SCAN+rVV10 released this share of a whole cycle's measured heat, which includes the film's condensation: 72% for Al₂O₃. These checks, and any counts of repeated searches, are from calculations in our DFT code, another code. On our DFT code's structures for 81 cases, VASP's barriers and energies differed from that code's by a mean 0.016 eV in r²SCAN+rVV10 (1.4% of their mean size), by 0.009 eV or less in HSE06-D3(BJ) and RPBE (under 1%), and by 0.031 eV in rev-vdW-DF2 (3%). In the 38 quickest of 64 cases that were repeated whole, r²SCAN+rVV10's values differed by a median 0.013 eV (1%). But three of those searches ended with another path or site, and had values up to fourfold, or 1.5 eV, apart. RPBE has no dispersion term, so can put a state that dispersion binds, as it does a large adsorbed molecule, far too high. The methods' agreement is therefore also counted without it. A value “on a cluster” is a hybrid's on the slab, corrected to the named method on a cluster that is cut from it, and so isn't independent of that hybrid's."], "members": [{"member": "H₂", "r²SCAN+rVV10": 1.59, "CCSD(T) on a cluster": 1.84, "HSE06-D3(BJ)": 1.57, "rev-vdW-DF2": 1.58, "RPBE": 1.53, "ωB97M-V on a cluster": 1.77}, {"member": "H₂O₂", "r²SCAN+rVV10": 0.52, "CCSD(T) on a cluster": 0.51, "HSE06-D3(BJ)": 0.49, "rev-vdW-DF2": 0.49, "RPBE": 0.32, "ωB97M-V on a cluster": 0.47}, {"member": "N₂H₄", "r²SCAN+rVV10": 1.43, "CCSD(T) on a cluster": 1.34, "HSE06-D3(BJ)": 1.37, "rev-vdW-DF2": 1.36, "RPBE": 0.79, "ωB97M-V on a cluster": 1.34}], "agreement": {"margin": 0.03, "all methods but CCSD(T) on a cluster and RPBE and ωB97M-V on a cluster": {"on_each_member's_sign": {"agree": 3, "disagree": 0}, "on_each_pair's_order": {"agree": 3, "disagree": 0}}, "all methods": {"on_each_member's_sign": {"agree": 3, "disagree": 0}, "on_each_pair's_order": {"agree": 3, "disagree": 0}}, "HSE06-D3(BJ) against r²SCAN+rVV10": {"on_each_member's_sign": {"agree": 3, "disagree": 0}, "on_each_pair's_order": {"agree": 3, "disagree": 0}, "mean_difference": -0.0367, "mean_absolute_difference_as_percent_of_the_mean_size": 3.1, "mean_absolute_difference_in_changes_between_members_as_percent_of_their_mean_size": 3.7}, "rev-vdW-DF2 against r²SCAN+rVV10": {"on_each_member's_sign": {"agree": 3, "disagree": 0}, "on_each_pair's_order": {"agree": 3, "disagree": 0}, "mean_difference": -0.0367, "mean_absolute_difference_as_percent_of_the_mean_size": 3.1, "mean_absolute_difference_in_changes_between_members_as_percent_of_their_mean_size": 5.6}, "CCSD(T) on a cluster against r²SCAN+rVV10": {"on_each_member's_sign": {"agree": 3, "disagree": 0}, "on_each_pair's_order": {"agree": 3, "disagree": 0}, "mean_difference": 0.05, "mean_absolute_difference_as_percent_of_the_mean_size": 9.9, "mean_absolute_difference_in_changes_between_members_as_percent_of_their_mean_size": 31.8}, "RPBE against r²SCAN+rVV10": {"on_each_member's_sign": {"agree": 3, "disagree": 0}, "on_each_pair's_order": {"agree": 3, "disagree": 0}, "mean_difference": -0.3, "mean_absolute_difference_as_percent_of_the_mean_size": 25.4, "mean_absolute_difference_in_changes_between_members_as_percent_of_their_mean_size": 54.2}, "ωB97M-V on a cluster against r²SCAN+rVV10": {"on_each_member's_sign": {"agree": 3, "disagree": 0}, "on_each_pair's_order": {"agree": 3, "disagree": 0}, "mean_difference": 0.0133, "mean_absolute_difference_as_percent_of_the_mean_size": 9.0, "mean_absolute_difference_in_changes_between_members_as_percent_of_their_mean_size": 25.2}}}, {"quantity": "the saddle's energy from the gas, in eV", "methods_and_checks": ["Plane-wave PAW DFT on slabs in VASP 6.6.1, with no zero-point terms. A learned potential proposed the structures, r²SCAN+rVV10 converged them, and any other method is a single point on those. This sort of step missed our check against measurements. Against 4 measured apparent activation energies, of silanes with silica's OH and of water with Al–CH₃, with zero-point terms added, r²SCAN+rVV10 was off by 0.27 eV on average (31% of their mean size), and too low in 2. On the same structures the error was 0.26 eV (30%) in HSE06-D3(BJ), 0.28 eV (33%) in rev-vdW-DF2, 0.48 eV (56%) in RPBE. Of 5 differences over 0.3 eV between those cases, r²SCAN+rVV10 had the right sign in 3, and was off by 0.45 eV (55%) on average. One reference was measured in supercritical CO₂, and one is our slope through two measured rates. No barrier of a metal precursor, or on a nitride, was checked. As a rough test of energies, one molecule's ligand exchanges in r²SCAN+rVV10 released this share of a whole cycle's measured heat, which includes the film's condensation: 72% for Al₂O₃. These checks, and any counts of repeated searches, are from calculations in our DFT code, another code. On our DFT code's structures for 81 cases, VASP's barriers and energies differed from that code's by a mean 0.016 eV in r²SCAN+rVV10 (1.4% of their mean size), by 0.009 eV or less in HSE06-D3(BJ) and RPBE (under 1%), and by 0.031 eV in rev-vdW-DF2 (3%). In the 38 quickest of 64 cases that were repeated whole, r²SCAN+rVV10's values differed by a median 0.013 eV (1%). But three of those searches ended with another path or site, and had values up to fourfold, or 1.5 eV, apart. RPBE has no dispersion term, so can put a state that dispersion binds, as it does a large adsorbed molecule, far too high. The methods' agreement is therefore also counted without it. A value “on a cluster” is a hybrid's on the slab, corrected to the named method on a cluster that is cut from it, and so isn't independent of that hybrid's."], "members": [{"member": "H₂", "r²SCAN+rVV10": 1.51, "CCSD(T) on a cluster": 1.76, "HSE06-D3(BJ)": 1.48, "rev-vdW-DF2": 1.49, "RPBE": 1.53, "ωB97M-V on a cluster": 1.69}, {"member": "H₂O₂", "r²SCAN+rVV10": -0.58, "CCSD(T) on a cluster": -0.26, "HSE06-D3(BJ)": -0.41, "rev-vdW-DF2": -0.52, "RPBE": 0.18, "ωB97M-V on a cluster": -0.3}, {"member": "N₂H₄", "note": "Only a part of the step has a saddle."}], "agreement": {"margin": 0.03, "all methods but CCSD(T) on a cluster and RPBE and ωB97M-V on a cluster": {"on_each_member's_sign": {"agree": 2, "disagree": 0}, "on_each_pair's_order": {"agree": 1, "disagree": 0}}, "all methods": {"on_each_member's_sign": {"agree": 1, "disagree": 1}, "on_each_pair's_order": {"agree": 1, "disagree": 0}}, "HSE06-D3(BJ) against r²SCAN+rVV10": {"on_each_member's_sign": {"agree": 2, "disagree": 0}, "on_each_pair's_order": {"agree": 1, "disagree": 0}, "mean_difference": 0.07, "mean_absolute_difference_as_percent_of_the_mean_size": 9.6, "mean_absolute_difference_in_changes_between_members_as_percent_of_their_mean_size": 9.6}, "rev-vdW-DF2 against r²SCAN+rVV10": {"on_each_member's_sign": {"agree": 2, "disagree": 0}, "on_each_pair's_order": {"agree": 1, "disagree": 0}, "mean_difference": 0.02, "mean_absolute_difference_as_percent_of_the_mean_size": 3.8, "mean_absolute_difference_in_changes_between_members_as_percent_of_their_mean_size": 3.8}, "CCSD(T) on a cluster against r²SCAN+rVV10": {"on_each_member's_sign": {"agree": 2, "disagree": 0}, "on_each_pair's_order": {"agree": 1, "disagree": 0}, "mean_difference": 0.285, "mean_absolute_difference_as_percent_of_the_mean_size": 27.3, "mean_absolute_difference_in_changes_between_members_as_percent_of_their_mean_size": 3.3}, "RPBE against r²SCAN+rVV10": {"on_each_member's_sign": {"agree": 1, "disagree": 1}, "on_each_pair's_order": {"agree": 1, "disagree": 0}, "mean_difference": 0.39, "mean_absolute_difference_as_percent_of_the_mean_size": 37.3, "mean_absolute_difference_in_changes_between_members_as_percent_of_their_mean_size": 35.4}, "ωB97M-V on a cluster against r²SCAN+rVV10": {"on_each_member's_sign": {"agree": 2, "disagree": 0}, "on_each_pair's_order": {"agree": 1, "disagree": 0}, "mean_difference": 0.23, "mean_absolute_difference_as_percent_of_the_mean_size": 22.0, "mean_absolute_difference_in_changes_between_members_as_percent_of_their_mean_size": 4.8}}}, {"quantity": "the adsorption energy, in eV", "methods_and_checks": ["Plane-wave PAW DFT on slabs in VASP 6.6.1, with no zero-point terms. A learned potential proposed the structures, r²SCAN+rVV10 converged them, and any other method is a single point on those. This sort of step missed our check against measurements. Against 4 measured apparent activation energies, of silanes with silica's OH and of water with Al–CH₃, with zero-point terms added, r²SCAN+rVV10 was off by 0.27 eV on average (31% of their mean size), and too low in 2. On the same structures the error was 0.26 eV (30%) in HSE06-D3(BJ), 0.28 eV (33%) in rev-vdW-DF2, 0.48 eV (56%) in RPBE. Of 5 differences over 0.3 eV between those cases, r²SCAN+rVV10 had the right sign in 3, and was off by 0.45 eV (55%) on average. One reference was measured in supercritical CO₂, and one is our slope through two measured rates. No barrier of a metal precursor, or on a nitride, was checked. As a rough test of energies, one molecule's ligand exchanges in r²SCAN+rVV10 released this share of a whole cycle's measured heat, which includes the film's condensation: 72% for Al₂O₃. These checks, and any counts of repeated searches, are from calculations in our DFT code, another code. On our DFT code's structures for 81 cases, VASP's barriers and energies differed from that code's by a mean 0.016 eV in r²SCAN+rVV10 (1.4% of their mean size), by 0.009 eV or less in HSE06-D3(BJ) and RPBE (under 1%), and by 0.031 eV in rev-vdW-DF2 (3%). In the 38 quickest of 64 cases that were repeated whole, r²SCAN+rVV10's values differed by a median 0.013 eV (1%). But three of those searches ended with another path or site, and had values up to fourfold, or 1.5 eV, apart. RPBE has no dispersion term, so can put a state that dispersion binds, as it does a large adsorbed molecule, far too high. The methods' agreement is therefore also counted without it. A value “on a cluster” is a hybrid's on the slab, corrected to the named method on a cluster that is cut from it, and so isn't independent of that hybrid's."], "members": [{"member": "H₂", "r²SCAN+rVV10": -0.08, "CCSD(T) on a cluster": -0.09, "HSE06-D3(BJ)": -0.09, "rev-vdW-DF2": -0.08, "RPBE": 0.05, "ωB97M-V on a cluster": -0.09}, {"member": "H₂O₂", "r²SCAN+rVV10": -0.89, "CCSD(T) on a cluster": -0.77, "HSE06-D3(BJ)": -0.79, "rev-vdW-DF2": -0.8, "RPBE": -0.14, "ωB97M-V on a cluster": -0.77}, {"member": "N₂H₄", "r²SCAN+rVV10": -1.77, "CCSD(T) on a cluster": -1.74, "HSE06-D3(BJ)": -1.75, "rev-vdW-DF2": -1.67, "RPBE": -1.04, "ωB97M-V on a cluster": -1.74}], "agreement": {"margin": 0.03, "all methods but CCSD(T) on a cluster and RPBE and ωB97M-V on a cluster": {"on_each_member's_sign": {"agree": 3, "disagree": 0}, "on_each_pair's_order": {"agree": 3, "disagree": 0}}, "all methods": {"on_each_member's_sign": {"agree": 2, "disagree": 1}, "on_each_pair's_order": {"agree": 3, "disagree": 0}}, "HSE06-D3(BJ) against r²SCAN+rVV10": {"on_each_member's_sign": {"agree": 3, "disagree": 0}, "on_each_pair's_order": {"agree": 3, "disagree": 0}, "mean_difference": 0.0367, "mean_absolute_difference_as_percent_of_the_mean_size": 4.7, "mean_absolute_difference_in_changes_between_members_as_percent_of_their_mean_size": 6.5}, "rev-vdW-DF2 against r²SCAN+rVV10": {"on_each_member's_sign": {"agree": 3, "disagree": 0}, "on_each_pair's_order": {"agree": 3, "disagree": 0}, "mean_difference": 0.0633, "mean_absolute_difference_as_percent_of_the_mean_size": 6.9, "mean_absolute_difference_in_changes_between_members_as_percent_of_their_mean_size": 5.9}, "CCSD(T) on a cluster against r²SCAN+rVV10": {"on_each_member's_sign": {"agree": 3, "disagree": 0}, "on_each_pair's_order": {"agree": 3, "disagree": 0}, "mean_difference": 0.0467, "mean_absolute_difference_as_percent_of_the_mean_size": 5.8, "mean_absolute_difference_in_changes_between_members_as_percent_of_their_mean_size": 7.7}, "RPBE against r²SCAN+rVV10": {"on_each_member's_sign": {"agree": 2, "disagree": 1}, "on_each_pair's_order": {"agree": 3, "disagree": 0}, "mean_difference": 0.537, "mean_absolute_difference_as_percent_of_the_mean_size": 58.8, "mean_absolute_difference_in_changes_between_members_as_percent_of_their_mean_size": 36.7}, "ωB97M-V on a cluster against r²SCAN+rVV10": {"on_each_member's_sign": {"agree": 3, "disagree": 0}, "on_each_pair's_order": {"agree": 3, "disagree": 0}, "mean_difference": 0.0467, "mean_absolute_difference_as_percent_of_the_mean_size": 5.8, "mean_absolute_difference_in_changes_between_members_as_percent_of_their_mean_size": 7.7}}}, {"quantity": "the reaction energy, in eV", "methods_and_checks": ["Plane-wave PAW DFT on slabs in VASP 6.6.1, with no zero-point terms. A learned potential proposed the structures, r²SCAN+rVV10 converged them, and any other method is a single point on those. This sort of step missed our check against measurements. Against 4 measured apparent activation energies, of silanes with silica's OH and of water with Al–CH₃, with zero-point terms added, r²SCAN+rVV10 was off by 0.27 eV on average (31% of their mean size), and too low in 2. On the same structures the error was 0.26 eV (30%) in HSE06-D3(BJ), 0.28 eV (33%) in rev-vdW-DF2, 0.48 eV (56%) in RPBE. Of 5 differences over 0.3 eV between those cases, r²SCAN+rVV10 had the right sign in 3, and was off by 0.45 eV (55%) on average. One reference was measured in supercritical CO₂, and one is our slope through two measured rates. No barrier of a metal precursor, or on a nitride, was checked. As a rough test of energies, one molecule's ligand exchanges in r²SCAN+rVV10 released this share of a whole cycle's measured heat, which includes the film's condensation: 72% for Al₂O₃. These checks, and any counts of repeated searches, are from calculations in our DFT code, another code. On our DFT code's structures for 81 cases, VASP's barriers and energies differed from that code's by a mean 0.016 eV in r²SCAN+rVV10 (1.4% of their mean size), by 0.009 eV or less in HSE06-D3(BJ) and RPBE (under 1%), and by 0.031 eV in rev-vdW-DF2 (3%). In the 38 quickest of 64 cases that were repeated whole, r²SCAN+rVV10's values differed by a median 0.013 eV (1%). But three of those searches ended with another path or site, and had values up to fourfold, or 1.5 eV, apart. RPBE has no dispersion term, so can put a state that dispersion binds, as it does a large adsorbed molecule, far too high. The methods' agreement is therefore also counted without it. A value “on a cluster” is a hybrid's on the slab, corrected to the named method on a cluster that is cut from it, and so isn't independent of that hybrid's."], "members": [{"member": "H₂", "r²SCAN+rVV10": 0.69, "CCSD(T) on a cluster": 0.6, "HSE06-D3(BJ)": 0.62, "rev-vdW-DF2": 0.68, "RPBE": 0.45, "ωB97M-V on a cluster": 0.61}, {"member": "H₂O₂", "r²SCAN+rVV10": -0.74, "HSE06-D3(BJ)": -0.66, "rev-vdW-DF2": -0.72, "RPBE": -0.59}, {"member": "N₂H₄", "r²SCAN+rVV10": -0.75, "HSE06-D3(BJ)": -0.74, "rev-vdW-DF2": -0.76, "RPBE": -0.58}], "agreement": {"margin": 0.03, "all methods but CCSD(T) on a cluster and RPBE and ωB97M-V on a cluster": {"on_each_member's_sign": {"agree": 3, "disagree": 0}, "on_each_pair's_order": {"agree": 2, "disagree": 0, "too_close_to_tell": 1}}, "all methods": {"on_each_member's_sign": {"agree": 3, "disagree": 0}, "on_each_pair's_order": {"agree": 2, "disagree": 0, "too_close_to_tell": 1}}, "HSE06-D3(BJ) against r²SCAN+rVV10": {"on_each_member's_sign": {"agree": 3, "disagree": 0}, "on_each_pair's_order": {"agree": 2, "disagree": 0, "too_close_to_tell": 1}, "mean_difference": 0.00667, "mean_absolute_difference_as_percent_of_the_mean_size": 7.3, "mean_absolute_difference_in_changes_between_members_as_percent_of_their_mean_size": 10.4}, "rev-vdW-DF2 against r²SCAN+rVV10": {"on_each_member's_sign": {"agree": 3, "disagree": 0}, "on_each_pair's_order": {"agree": 2, "disagree": 0, "too_close_to_tell": 1}, "mean_difference": 0.0, "mean_absolute_difference_as_percent_of_the_mean_size": 1.8, "mean_absolute_difference_in_changes_between_members_as_percent_of_their_mean_size": 2.1}, "RPBE against r²SCAN+rVV10": {"on_each_member's_sign": {"agree": 3, "disagree": 0}, "on_each_pair's_order": {"agree": 2, "disagree": 0, "too_close_to_tell": 1}, "mean_difference": 0.0267, "mean_absolute_difference_as_percent_of_the_mean_size": 25.7, "mean_absolute_difference_in_changes_between_members_as_percent_of_their_mean_size": 28.5}}}]}